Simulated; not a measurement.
{"formula": "Sr2NiTeO6", "space_group": "I4/m", "property": "altermagnetism and spin splitting", "method": {"name": "r²SCAN+U (U = 2.4 eV on Ni)", "program": "dft", "known_error": "Its classing of a given order agreed with a second analysis for all 137 antiferromagnets in our tests, so it is as sure as the calculated order and structure."}, "notes": ["The values leave out spin–orbit coupling.", "The remaining notes are on the crystal's structure and ground state.", "In our tests on oxides of divalent Mn or Ni, the gap in r²SCAN with a U was mostly too narrow, by up to 1.8 eV.", "r²SCAN+U can choose the wrong magnetic order, or give one to a crystal that really has none."], "values": {"is_altermagnet": false, "largest_spin_moment_within_a_sphere_μB": 1.71}, "structure": {"cell": {"a": 5.559, "c": 8.035}, "sites": [["Sr", "4d", 0, 0.5, 0.25], ["Ni", "2a", 0, 0, 0], ["Te", "2b", 0, 0, 0.5], ["O", "4e", 0, 0, 0.2603], ["O", "8h", 0.2179, 0.3005, 0]], "relaxed_in": "r²SCAN+U (U = 2.4 eV on Ni)", "starting_structure": "a calculated one from the Materials Project"}, "ground_state": {"method": "r²SCAN+U", "program": "dft", "energy_above_hull_meV_per_atom": 0, "magnetic_order": "antiferromagnetic"}, "notes_on_the_results": {"notes": ["In the calculated order, spins are parallel out to 5.56 Å, and opposed in all of the Ni–Ni pairs at 5.62 Å and in none at 7.86 Å. The real crystal's pattern can be another.", "It isn't an altermagnet, since a translation takes one spin's atoms to the other's, which makes the two spins' bands the same at every k-point. None of the orders that were searched is one."]}}